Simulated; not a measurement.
{"formula": "Cr2O3", "space_group": "R-3c", "property": "relaxed structure and ground state", "method": {"name": "rev-vdW-DF2", "program": "VASP 6.6.1", "in_general": "The crystal is relaxed with density functional theory in VASP, a plane-wave PAW code, using rev-vdW-DF2, a nonlocal van der Waals functional, with spin. DFT starts from a learned potential's guess (PET-MAD or PET-OMat) where that lies near the starting structure, and from the starting structure too where the guess goes far. A few collinear magnetic orders are tried wherever a moment survives, and the relaxation keeps the starting symmetry unless such an order lowers it. All this is at 0 K, for perfectly ordered crystals, without zero-point energy, spin–orbit coupling or a Hubbard U. VASP gives the energies, forces and stresses, and our own optimiser moves the atoms and the cell, with the stress corrected for the finite cutoff.", "caveats": ["This functional's exchange is a GGA's, which makes a magnetic insulator's gap far too narrow, or closes it. In our test rev-vdW-DF2 gave NiCl₂ 1.0 eV, where HSE06 gave 4.2."]}, "notes": ["This functional's exchange is a GGA's, which makes a magnetic insulator's gap far too narrow, or closes it. In our test rev-vdW-DF2 gave NiCl₂ 1.0 eV, where HSE06 gave 4.2."], "structure": {"cell": {"a": 4.9, "c": 13.76}, "sites": [["Cr", "12c", 0, 0, 0.1551], ["O", "18e", 0.313, 0, 0.25]], "relaxed_in": "rev-vdW-DF2", "starting_structure": "a measured one from the Crystallography Open Database", "before_relaxation": {"space_group": "R-3c", "cell": {"a": 4.957, "c": 13.592}, "sites": [["Cr", "12c", 0, 0, 0.1525], ["O", "18e", 0.3057, 0, 0.25]]}}, "values": {"volume_Å3_per_atom": 9.54, "density_g_per_cm3": 5.29, "formation_energy_eV_per_atom": -2.129, "band_gap_eV": 1.49, "least_direct_gap_eV": 1.55, "magnetic_order": "antiferromagnetic", "net_spin_moment_μB_per_formula_unit": 0.0, "largest_atomic_spin_moment_μB": 2.19}, "measured": ["Measured at an unlisted temperature: a = 4.957 Å and c = 13.592 Å (Sawada, Materials Research Bulletin, 1994; COD 9015000). The relaxed volume is 1.1% smaller. In the measured cell, the relaxed fractional coordinates put every atom within 0.04 Å of its measured place."], "notes_on_the_results": {"notes": ["Relaxed Cr₂O₃: space group R-3c, 10 atoms in the primitive cell, 9.54 Å³ per atom, 5.29 g/cm³", "Neighbours: Cr has 6 O (3 at 1.95 and 3 at 2.01 Å) [CrO₆ octahedron, angles 83 to 97°]. O has 4 Cr (2 at 1.95 and 2 at 2.01 Å). The shortest Cr–Cr distance is 2.61 Å.", "Formation energy: −2.129 eV per atom, from antiferromagnetic bcc Cr (space group Im-3m) and O₂ molecules.", "Magnetism: antiferromagnetic, with no net moment. Spins are opposed in all of the Cr–Cr pairs at 2.61 Å and in all at 2.85 Å. The spins form alternating (012) layers, 1.4 to 2.2 Å apart. The moments within atomic spheres, whose radii are about 0.4 of each atom's shortest bond and so grow with it, are Cr ±2.19 μB.", "This is the lowest state found from 12 collinear starts. On the structure relaxed from parallel spins, rougher runs with fewer k-points give the states these energies in meV per Cr, by the share of Cr–Cr pairs that are opposed: this order (all at 2.71 Å, all at 2.93 Å and none at 3.66 Å), −92; all at 2.71 Å, 2/3 at 2.93 Å and 1/3 at 3.66 Å, −63; all at 2.71 Å, half at 2.93 Å and half at 3.66 Å, −47; none at 2.71 Å, all at 2.93 Å and all at 3.66 Å, −38; parallel, 0. With each relaxed and with the full k-points, this state lies 134 meV per Cr below parallel spins. The list leaves out further states, from −33 up.", "Band gap (rev-vdW-DF2): 1.49 eV, indirect, from a point near k = (0.22, 0.22, 0) to a point near k = (0.04, 0, 0.78). The least direct gap is 1.55 eV, at a point near k = (0, 0.34, 0.81). Here k is in the reciprocal axes of the conventional cell."]}, "run_times": {"this_calculation": ["VASP, rev-vdW-DF2 single point, 10 runs (10 atoms): from 23 s (108 k-points, light settings) to 89 s (6×6×6 k-mesh, spin-polarised) on 16 vCPUs, summing to 8.3 min.", "VASP, rev-vdW-DF2 single point, 6 runs (20 atoms, spin-polarised, light settings): from 76 s to 2.6 min (both of those: 54 k-points) on 32 vCPUs, summing to 11 min.", "The learned potential PET-OMat, finite-difference Hessian to precondition DFT's relaxation, 3 runs: from 10 s (10 atoms) to 11 s (20 atoms) on 4 vCPUs (AMD EPYC), summing to 32 s.", "VASP, rev-vdW-DF2 relaxation, 2 runs (10 atoms, spin-polarised): 2.8 min (4×4×4 k-mesh, 5 steps) and 3.4 min (98 k-points, 4 steps) on 16 vCPUs (AMD EPYC).", "VASP, rev-vdW-DF2 relaxation (20 atoms, 24 k-points, spin-polarised, 5 steps): 6.1 min on 32 vCPUs (Intel Xeon).", "VASP, rev-vdW-DF2 single point with band energies (10 atoms, 6×6×6 k-mesh, bands at 145 k-points, spin-polarised): 3.7 min on 16 vCPUs (AMD EPYC).", "Together these used 14 vCPU-hours."]}}